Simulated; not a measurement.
{"formula": "KTlFe2Cl8", "space_group": "C2/m", "property": "relaxed structure and formation energy", "method": {"name": "r²SCAN+U+rVV10 (U = 2.5 eV on Fe)", "program": "our DFT code", "known_error": "On oxides and halides with a U in our tests, it missed measured formation enthalpies by 0.03 eV per atom and volumes by 2% on average. Its competing phases and elements may have used any of our builds. Put on one zero, their energies agreed within 0.13 meV per atom in nine of ten, but about one magnetic run in fifty ended in another state."}, "notes": ["A learned potential took the relaxation's first steps, and DFT finished it. No distortion of lower symmetry was looked for, except any that an order of spins or orbitals brings, so the crystal may be unstable against one.", "The values with spin–orbit coupling rest on a further run, with no atom moved and the spins started along c. All the others leave it out. In our tests on six compounds, our DFT code and VASP differed by 0.01 eV per atom on average in the coupling's effect on the formation energy.", "The hull is built from a list of measured and predicted phases of these elements, in the same method. Most of those were relaxed by a learned potential and then loosely by DFT, which in a few left the potential's cell as it was.", "The energies of the metals with a U, and of O₂, F₂ and Cl₂, each have a shift that is fitted to measured formation enthalpies.", "A label such as Cl1 counts that element's sites, in the structure's order.", "The formation energy is relative to bcc K, hcp Tl, Fe's fitted energy and Cl₂'s fitted energy.", "Our list of phases has no other structure of this formula, so none was compared.", "Its gap is called direct or indirect in the zone of the magnetic cell, which is twice as large as the crystal's primitive cell and folds its bands.", "In our tests on five chlorides and bromides, the gap in r²SCAN with a U was up to 1.5 eV too narrow.", "r²SCAN+U+rVV10 can choose the wrong magnetic order, or give one to a crystal that really has none."], "caution": "Some of these results are doubtful; see the notes after them.", "values": {"formation_energy_eV_per_atom": -1.272, "energy_above_hull_meV_per_atom": 30, "band_gap_eV": 2.56, "gap_is_direct": false, "least_direct_gap_eV": 2.59, "density_g_per_cm3": 2.94, "volume_Å3_per_atom": 30.06, "magnetic_order": "antiferromagnetic", "kind_of_order_is_decided_in_this_method": true, "net_moment_μB_per_formula_unit": 0.0, "formation_energy_with_spin_orbit_eV_per_atom": -1.256, "band_gap_with_spin_orbit_eV": 2.53, "dimensions_of_bonding": 3, "is_polar": false, "nearest_neighbours_Å": {"Fe–Cl": 2.21, "K–Cl": 3.16, "Tl–Cl": 3.2}, "neighbours": {"K": "6 Cl (4 at 3.16 and 2 at 3.20 Å)", "Tl": "6 Cl (4 at 3.20 and 2 at 3.27 Å)", "Fe": "4 Cl (2 at 2.21 and 2 at 2.22 Å) [FeCl₄ tetrahedron, angles 107 to 119°]", "Cl1": "1 Fe at 2.21 Å and 1 K at 3.20 Å", "Cl2": "1 Fe at 2.21 Å and 1 Tl at 3.27 Å (Fe–Cl–Tl 132°)", "Cl3": "1 Fe at 2.22 Å, 1 K at 3.16 Å and 1 Tl at 3.20 Å"}, "lowest_mixture_of_other_formulas": [{"formula": "KFeCl4", "space_group": "P2_1/c", "share_of_atoms": 0.5, "formation_energy_eV_per_atom": -1.492, "structure_is_from": "the Materials Project"}, {"formula": "TlFeCl4", "space_group": "Pnna", "share_of_atoms": 0.5, "formation_energy_eV_per_atom": -1.114, "structure_is_by_analogy": true}], "energy_above_that_mixture_meV_per_atom": 30}, "structure": {"cell": {"a": 9.877, "b": 7.161, "c": 10.2, "beta": 89.22}, "sites": [["K", "2a", 0, 0, 0], ["Tl", "2c", 0, 0, 0.5], ["Fe", "4i", 0.4337, 0, 0.7516], ["Cl", "4i", 0.3186, 0, 0.9383], ["Cl", "4i", 0.3228, 0, 0.5654], ["Cl", "8j", 0.0651, 0.2492, 0.752]], "relaxed_in": "r²SCAN+U+rVV10 (U = 2.5 eV on Fe)", "before_relaxation": {"source": "a calculated one from the Alexandria database", "space_group": "C2/m", "cell": {"a": 11.085, "b": 7.56, "c": 10.28, "beta": 90.29}, "sites": [["K", "2a", 0, 0, 0], ["Tl", "2c", 0, 0, 0.5], ["Fe", "4i", 0.3931, 0, 0.7508], ["Cl", "4i", 0.2854, 0, 0.9296], ["Cl", "4i", 0.2872, 0, 0.5697], ["Cl", "8j", 0.0102, 0.2603, 0.7515]]}}, "notes_on_the_results": {"notes": ["The crystal's relaxation moved far from the starting structure.", "Through its 6 Cl, Tl shares corners with 6 Fe. Through its 4 Cl, Fe shares corners with 3 Tl. That count leaves out K.", "Occupations of the d shells' natural orbitals, out of 1 for each spin, with U = 2.5 eV on Fe: Fe, majority 1.00 × 4, 0.99 and minority 0.26, 0.24, 0.23, 0.13, 0.12."]}, "run_times": {"relaxation_and_ground_state": ["The learned potential PET-OMat, first guess at the structure, which DFT may not use (12 atoms): 11 s on 4 vCPUs (Intel Xeon).", "Our DFT code, r²SCAN+U+rVV10 single point, 7 runs (12 atoms): from 17 s (30 k-points, light settings) to 30 s (30 k-points, spin-polarised, light settings) on 4 vCPUs (Intel Xeon), summing to 2.7 min.", "Our DFT code, r²SCAN+U+rVV10 single point, 17 runs (spin-polarised, light settings): from 7 s to 35 s (both of those: 24 atoms, 16 k-points) on 16 vCPUs (Intel Xeon), summing to 4.0 min.", "Our DFT code, r²SCAN+U+rVV10 relaxation, 5 runs (spin-polarised): from 9 s (12 atoms, 30 k-points, 2 steps) to 56 s (24 atoms, 64 k-points, 2 steps) on 16 vCPUs (Intel Xeon), summing to 2.1 min.", "Our DFT code, r²SCAN+U+rVV10 single point with band energies, 4 runs (24 atoms, spin-polarised): from 29 s (12 k-points, bands at 10 k-points) to 1.7 min (64 k-points, bands at 63 k-points) on 16 vCPUs (Intel Xeon), summing to 4.2 min.", "Our DFT code, r²SCAN+U+rVV10+SOC single point with band energies (24 atoms, 12 k-points, bands at 10 k-points): 46 s on 16 vCPUs (Intel Xeon).", "Together these used 3.2 vCPU-hours."]}}